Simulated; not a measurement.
{"material": "amorphous Ta₂O₅", "defect": "P in place of O", "method": "These results are calculated by density functional theory, in the hybrid HSE06 unless a key names another functional. The film is modelled by 6 periodic cells, with no surface, which were chosen from 8 for a low energy and a wide gap. First the learned potential PET-MAD-S 1.6 quenched them from the melt at about 70 K/ps, with springs to keep hot anions from pairing. r²SCAN then aged each by keeping whichever of over 100 local disturbances lowered it, and r²SCAN+rVV10 relaxed it to zero stress. Plain r²SCAN then relaxed its atoms once more. Each site is a random O atom of a cell. The film only relaxes about the defect, and isn't melted or annealed with it, so an impurity that was there during growth may be bonded otherwise. Our plane-wave PAW DFT code relaxed each charge at fixed volume and spin, first in r²SCAN (500 eV) from distorted starts and from the neighbouring charges' structures, and then in HSE06 (450 eV) from the best of those, at Γ. Spin–orbit coupling and zero-point motion are left out. Charged cells have Kumagai and Oba's correction, and vertical levels that of Gake et al., both in our own code, with the film's dielectric constants from perturbation theory in r²SCAN, at Γ in one to three of its cells.", "known_error": "In our tests, mostly on vacancies, H and main-group guests in oxides and nitrides, a site's thermodynamic level in HSE06 moved by 0.05 eV in VASP at the same structures (root mean square), by 0.2 in a cell four times as large, and by 0.2 with 60% more starts, which moved a mean of six sites by 0.1. Most hardly moved, and a few by 1 eV or more. Those starts moved HSE06's vertical levels by 0.4 eV, and formation energies in both HSE06 and r²SCAN by 0.2, apart from two sites in Si₃N₄. Where we compared them, HSE06's gaps of such cells lay from about 1.5 eV under measured ones (SiO₂ and AlN) to about 1 over (Nb₂O₅), so whether a level near an edge is in a real film's gap isn't settled.", "check_against_measurements": "In HSE06, eleven vertical levels in amorphous oxides were 0.9 eV from measured absorption, photoemission and detrapping energies (root mean square), which misses our bar of 0.6, though an absorption also has the attraction that these leave out. The error in a change was 1.2 eV, against 2.1 for predicting none. HSE06's thermodynamic levels in two silicate glasses failed against redox potentials in melts: under 80% of pairs were in order, and changes were worse than predicting none. A melt compensates each charge and these cells don't, and the errors follow the defect's charge, by about 1 eV for each unit.", "definitions": "A level is the Fermi level at which two relaxed charges are equal in energy, whatever barrier lies between them. A vertical level keeps the atoms of its first charge, and has no attraction between electron and hole. Each method's edges are its own highest filled and lowest empty levels of the same cell with nothing added. They can be tail states, and they and the film's own traps can lie on the miscoordinated atoms that a fast quench leaves. U is the level at which a charge gains an electron less that at which it loses one. It is given only at sites where every carrier is on or beside the defect, so its mean needn't be the difference of the mean levels. A carrier counts as spread if under about half of it lies in a sphere of 15 atoms' volume. So small a cell can't hold a shallow, hydrogen-like state. A state with no unpaired electron is spin-restricted. Each method has its own state of each charge, which is the lowest that it found, except that one with a spread carrier has to be 0.7 eV lower to count, and one with a carrier trapped elsewhere 0.5 eV. Charges that weren't tried can be lower, as the film itself can trap further carriers. A bond is any contact within 0.45 Å of the covalent radii's sum that no third atom bridges at over 80°. Formation energies have the Fermi level at the method's own valence edge, and exchange atoms with black P and O₂ molecules. They leave out what the glass itself gained, where undoing the defect shows a gain. An atom's spin or share is that in its Voronoi cell.", "charges_tried": ["+1", "0", "−1"], "site": "3 of 6", "place_angstrom": [9.47, 3.87, 9.41], "bonds_of_the_O_that_was_there_in_r2scan": "Ta at 1.78, Ta at 2.03 Å", "the_host_cells_atoms_by_number_of_bonds_in_r2scan": {"O": {"2": 53, "3": 22}, "Ta": {"5": 11, "6": 16, "7": 3}}, "structure_before_relaxing_made_from_the_r2scan_host": {"lattice_angstrom": [[11.624, -0.407, 0.183], [-0.397, 11.579, -0.076], [0.184, -0.077, 10.814]], "positions_angstrom": {"O1": [2.91, 5.74, 5.23], "O2": [9.46, 6.57, 5.04], "O3": [4.05, 11.35, 11.11], "O4": [1.87, 8.79, 4.01], "O5": [4.8, 4.68, 3.79], "O6": [8.58, 9.22, 6.25], "O7": [9.9, 10.97, 2.96], "O8": [0.18, 5.49, 5.6], "O9": [2.19, 9.93, 1.69], "O10": [-0.23, 8.32, 6.18], "O11": [9.39, 3.57, 1.46], "O12": [-0.16, 4.14, 3.32], "O13": [2.23, 11.22, 5.72], "O14": [3.24, 1.93, 1.43], "O15": [4.48, 6.99, 6.96], "O16": [4.44, 8.81, 9.88], "O17": [5.48, 8.97, 5.09], "O18": [1.56, 3.87, 1.14], "O19": [4.92, 6.21, 9.63], "O20": [5.24, 0.93, 8.6], "O21": [9.74, 9.31, 0.92], "O22": [8.48, 1.84, 3.33], "O23": [10.16, 2.31, 7.24], "O24": [7.59, 8.34, 3.46], "O25": [4.18, 1.59, 3.75], "O26": [10.09, -0.37, 7.92], "O27": [4.41, 3.44, 9.27], "O28": [1.49, 6.33, 2.96], "O29": [11.2, 1.51, 1.53], "O30": [-0.09, 6.08, 8.19], "O31": [5.13, 4.33, 6.66], "O32": [-0.27, 8.4, 2.58], "O33": [5.94, 2.55, 2.35], "O34": [7.23, 10.84, 2.43], "O35": [6.73, 3.68, 8.77], "O36": [1.76, 13.21, -1.05], "O37": [2.32, 7.27, 9.05], "O38": [6.88, 7.98, 7.79], "O39": [6.9, 8.16, 10.64], "O40": [7.65, 4.67, 3.51], "O41": [7.25, 4.02, 0.59], "O42": [9.58, 0.05, 10.85], "O43": [4.47, 10.83, 3.06], "O44": [11.07, 4.9, 0.4], "O45": [9.02, 6.4, 2.07], "O46": [0.69, 7.58, 11.17], "O47": [9.08, 4.74, 6.98], "O48": [2.39, 8.75, 6.8], "O49": [6.99, 10.84, 4.9], "O50": [8.37, 1.56, 9.04], "O51": [4.29, 4.05, 0.85], "O52": [3.9, 2.04, 6.41], "O53": [9.53, 7.35, 7.84], "O54": [-0.35, 10.74, 5.89], "O55": [5.95, 5.96, 11.87], "O56": [0.88, 0.93, 7.91], "O57": [3.18, -1.08, 8.9], "O58": [7.08, 11.04, 7.51], "O59": [3.07, 7.34, 1.13], "O60": [5.25, 8.53, 2.11], "O61": [0.72, -0.31, 0.19], "O62": [7.61, 5.75, 9.79], "O63": [0.04, 9.92, 8.49], "O64": [0.96, 2.04, 5.49], "O65": [4.92, 9.73, 7.63], "O66": [6.52, 6.42, 5.03], "O67": [2.02, 0.41, 3.39], "O68": [6.92, -0.78, 10.13], "O69": [1.96, 4.55, 9.61], "O70": [7.03, 2.34, 6.74], "O71": [9.84, 0.5, 5.37], "O72": [8.9, 9.35, 9.11], "O73": [9.72, 6.78, 10.38], "O74": [2.49, 3.43, 3.85], "Ta75": [10.29, 7.63, 1.27], "Ta76": [10.3, 11.22, 1.13], "Ta77": [0.98, 6.12, 9.67], "Ta78": [8.75, 0.09, 3.91], "Ta79": [5.81, 4.73, 10.26], "Ta80": [4.82, 5.68, 5.52], "Ta81": [10.14, 9.24, 7.38], "Ta82": [10.43, 6.03, 6.7], "Ta83": [1.26, 9.54, 5.57], "Ta84": [11.37, 3.35, 1.74], "Ta85": [1.44, 5.05, 4.26], "Ta86": [9.15, 4.9, 10.83], "Ta87": [5.32, 2.56, 7.62], "Ta88": [5.12, -0.74, 9.55], "Ta89": [1.64, 8.18, 2.1], "Ta90": [2.95, 3.08, 10.59], "Ta91": [7.98, 7.63, 9.27], "Ta92": [4.91, 7.6, 0.51], "Ta93": [6.03, 9.7, 3.36], "Ta94": [8.53, -0.27, 9.2], "Ta95": [7.65, 3.27, 2.39], "Ta96": [1.54, -0.26, 9.19], "Ta97": [6.67, 9.5, 6.53], "Ta98": [4.18, 3.25, 2.73], "Ta99": [2.67, 1.37, 5.02], "Ta100": [3.47, 0.06, 2.2], "Ta101": [11.16, 0.83, 6.7], "Ta102": [8.04, 6.6, 3.88], "Ta103": [8.47, 3.08, 7.84], "Ta104": [3.69, 8.22, 8.07], "P105": [9.47, 3.87, 9.41]}}, "gap_in_hse06_ev": 4.79, "gap_in_r2scan_ev": 3.71, "levels": [{"charges": "+1/0", "above_valence_edge_in_hse06_ev": 3.61, "below_conduction_edge_in_hse06_ev": 1.18, "above_valence_edge_in_r2scan_ev": 2.75}, {"charges": "0/−1", "above_valence_edge_in_hse06_ev": 2.98, "below_conduction_edge_in_hse06_ev": 1.82, "above_valence_edge_in_r2scan_ev": 2.24}, {"charges": "+1/−1", "above_valence_edge_in_hse06_ev": 3.29, "below_conduction_edge_in_hse06_ev": 1.5, "above_valence_edge_in_r2scan_ev": 2.49}], "vertical_levels": [{"from_charge": "+1", "to_charge": "0", "above_valence_edge_in_hse06_ev": 4.65, "below_conduction_edge_in_hse06_ev": 0.14}, {"from_charge": "0", "to_charge": "+1", "above_valence_edge_in_hse06_ev": 1.45, "below_conduction_edge_in_hse06_ev": 3.34}, {"from_charge": "0", "to_charge": "−1", "above_valence_edge_in_hse06_ev": 4.07, "below_conduction_edge_in_hse06_ev": 0.72}, {"from_charge": "−1", "to_charge": "0", "above_valence_edge_in_hse06_ev": 1.74, "below_conduction_edge_in_hse06_ev": 3.05}], "u_by_charge_in_hse06_ev": {"0": -0.63}, "states_in_hse06": [{"charge": "+1", "unpaired_electrons": 0, "carriers": "on or beside the defect", "lowest_of_the_charges_tried_at_fermi_levels": "below 3.29 eV", "formation_energy_in_r2scan_ev": 3.82, "correction_included_in_hse06_ev": 0.16, "bonds_of_the_added_P": "O at 1.75, Ta at 2.46 Å", "new_bonds_between_anions": ["O50–P105 at 1.75 Å"], "unpaired_electrons_tried_in_either_method": [0, 2], "starts": {"HSE06": 1, "r²SCAN": 12}, "largest_force_ev_per_angstrom": 0.037, "relaxed_positions_of_atoms_that_moved_over_0.15_angstrom": {"O1": [2.84, 5.62, 5.36], "O2": [9.36, 6.62, 5.17], "O7": [9.76, 10.85, 2.88], "O11": [9.39, 3.94, 1.78], "O18": [1.47, 3.76, 1.05], "O21": [9.85, 9.28, 0.78], "O23": [9.98, 2.28, 6.91], "O24": [7.56, 8.45, 3.59], "O29": [11.03, 1.46, 1.67], "O34": [7.1, 10.92, 2.45], "O40": [7.57, 4.76, 3.61], "O44": [11.03, 4.72, 0.19], "O45": [8.99, 6.59, 2.22], "O46": [0.7, 7.38, 11.23], "O47": [9.07, 4.84, 7.1], "O50": [8.62, 1.72, 9.17], "O62": [7.69, 5.63, 9.72], "O71": [9.93, 0.37, 5.25], "Ta103": [8.45, 3.14, 7.63], "P105": [9.93, 2.75, 9.69]}}, {"charge": "0", "unpaired_electrons": 1, "carriers": "on or beside the defect", "formation_energy_in_r2scan_ev": 6.57, "bonds_of_the_added_P": "Ta at 2.38, Ta at 2.61, Ta at 3.15 Å", "atoms_with_most_spin": [{"atom": "P105", "spin": 0.65}], "unpaired_electrons_tried_in_either_method": [1], "starts": {"HSE06": 1, "r²SCAN": 13}, "largest_force_ev_per_angstrom": 0.026, "relaxed_positions_of_atoms_that_moved_over_0.15_angstrom": {"O11": [9.37, 3.82, 1.75], "O21": [9.95, 9.29, 0.94], "O23": [10.03, 2.26, 7.01], "O29": [11.05, 1.57, 1.54], "O32": [-0.21, 8.25, 2.64], "O44": [11.11, 5.24, 0.69], "O46": [0.81, 7.74, 11.15], "O47": [9.12, 4.76, 7.13], "Ta86": [9.12, 5.0, 11.01], "P105": [10.21, 3.36, 9.67]}}, {"charge": "−1", "unpaired_electrons": 0, "lowest_of_the_charges_tried_at_fermi_levels": "above 3.29 eV", "formation_energy_in_r2scan_ev": 8.8, "correction_included_in_hse06_ev": -0.02, "bonds_of_the_added_P": "Ta at 2.28, Ta at 2.72, Ta at 2.95, Ta at 3.02 Å", "unpaired_electrons_tried_in_either_method": [0], "starts": {"HSE06": 1, "r²SCAN": 8}, "largest_force_ev_per_angstrom": 0.018, "relaxed_positions_of_atoms_that_moved_over_0.15_angstrom": {"O1": [2.86, 5.58, 5.36], "O8": [0.12, 5.53, 5.47], "O11": [9.38, 3.88, 1.81], "O18": [1.46, 3.76, 1.06], "O21": [10.0, 9.23, 0.93], "O23": [10.08, 2.28, 7.06], "O28": [1.66, 6.28, 2.98], "O29": [10.98, 1.51, 1.57], "O30": [0.04, 6.28, 8.05], "O32": [-0.17, 8.23, 2.66], "O40": [7.5, 4.75, 3.56], "O44": [11.11, 5.32, 0.85], "O45": [8.98, 6.54, 2.16], "O46": [0.86, 7.7, 11.16], "O47": [9.17, 4.77, 7.16], "O59": [3.22, 7.36, 1.21], "O61": [0.74, -0.15, 0.17], "O66": [6.39, 6.5, 5.01], "Ta75": [10.44, 7.5, 1.32], "P105": [10.49, 3.51, 9.68]}}]}